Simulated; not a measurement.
{"formula": "Ba2TaNbO6", "space_group": "Fm-3m", "property": "altermagnetism and spin splitting", "method": {"name": "r²SCAN", "program": "dft", "known_error": "Its classing of a given order agreed with a second analysis for all 137 antiferromagnets in our tests, so it is as sure as the calculated order and structure."}, "notes": ["These values belong to the calculated collinear order, which may well not be the real one, and another order would have others.", "The values leave out spin–orbit coupling.", "The remaining notes are on the crystal's structure and ground state.", "Without a U, r²SCAN can turn an insulating oxide or halide with moments into a metal.", "r²SCAN can give a metal moments that are too large, or that the real one lacks, and can choose the wrong order."], "caution": "The crystal's structure or ground state is in some doubt; see the notes after the results.", "values": {"is_altermagnet": false, "largest_spin_moment_within_a_sphere_μB": 0.17}, "structure": {"cell": {"a": 8.198}, "sites": [["Ba", "8c", 0.25, 0.25, 0.25], ["Ta", "4a", 0, 0, 0], ["Nb", "4b", 0.5, 0.5, 0.5], ["O", "24e", 0.2474, 0, 0]], "relaxed_in": "r²SCAN", "starting_structure": "a calculated one from the Alexandria database"}, "ground_state": {"method": "r²SCAN", "program": "dft", "energy_above_hull_meV_per_atom": 18, "magnetic_order": "antiferromagnetic", "kind_of_order_is_decided_in_this_method": false}, "notes_on_the_results": {"notes": ["In the calculated order, spins are opposed in 2/3 of the Nb–Nb pairs at 5.80 Å and in none at 8.20 Å. The real crystal's pattern can be another.", "It isn't an altermagnet, since a translation takes one spin's atoms to the other's, which makes the two spins' bands the same at every k-point. None of the orders that were searched is one.", "The remaining notes are on the crystal's structure and ground state.", "The magnetic order is undecided, since the lowest states are too close to rank with confidence."]}}